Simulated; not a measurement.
{"formula": "InSe3", "space_group": "P1", "property": "band gap under pressure", "method": {"name": "r²SCAN+rVV10, from cells of slightly less and more volume with the shape and atoms relaxed, at 0 K", "program": "dft", "known_error": "In our tests of r²SCAN on nine mostly stiff crystals without moments, the gap's dE/d ln V was on average 1.0 eV from the measured one and its dE/dP 7 meV per GPa, though a soft crystal's error per GPa can be many times that."}, "notes": ["Its molecules, chains or layers are only weakly bound to one another, so the modulus, and any slope per GPa, is rough."], "caution": "Some of these results are doubtful; see the notes after them.", "structure": {"cell": {"a": 4.102, "b": 7.622, "c": 8.078, "alpha": 67.22, "beta": 84, "gamma": 81}, "sites": [["In", "1a", 0, 0, 0], ["In", "1a", 0.4339, 0.4613, 0.7293], ["Se", "1a", 0.2597, 0.8247, 0.5396], ["Se", "1a", 0.4144, 0.5359, 0.2465], ["Se", "1a", 0.4706, 0.2672, 0.5252], ["Se", "1a", 0.5559, 0.9015, 0.8641], ["Se", "1a", 0.9059, 0.3609, 0.9621], ["Se", "1a", 0.9793, 0.7258, 0.347]], "relaxed_in": "r²SCAN+rVV10", "starting_structure": "a calculated one from the Alexandria database"}, "values": {"gap_slope_with_pressure_meV_per_GPa": 48.0, "gap_slope_with_log_volume_eV": -1.0, "least_direct_gap_slope_with_log_volume_eV": -1.07, "hydrostatic_bulk_modulus_GPa": 20.8}, "ground_state": {"method": "r²SCAN+rVV10", "program": "dft", "energy_above_hull_meV_per_atom": 85, "band_gap_eV": 0.9, "magnetic_order": "none"}, "notes_on_the_results": {"notes": ["With 2% less and more volume (steps of 0.02 in ln V), and the shape and atoms relaxed, the pressure changes by +0.45 and −0.38 GPa, which is a bulk modulus of 20.8 GPa. Each 1% of volume changes a by 0.22%, b by 0.54% and c by 0.32%, and the angles too.", "The r²SCAN+rVV10 gap changes by +23 meV when squeezed and by −17 meV when stretched, so dE/d ln V is −1.00 eV and dE/dP is 48.0 meV per GPa.", "The least direct gap changes by +24 meV when squeezed and by −19 meV when stretched, so its dE/d ln V is −1.07 eV and its dE/dP is 51.3 meV per GPa.", "A slope of under 1 eV in the volume is within the method's error, so even its sign is unsure.", "The remaining notes are on the crystal's structure and ground state.", "Another structure of this formula, one from Alexandria in space group P1 too but with its atoms arranged differently, lies 22 meV per atom below the crystal.", "At its size, the gap in r²SCAN+rVV10 is typically 20 to 40% too narrow, by our tests, and can be under half the real one."]}, "run_times": {"this_property": ["r²SCAN+rVV10 relaxation in a fixed cell, 11 runs (8 atoms, 180 k-points): from 17 s (1 step) to 69 s (4 steps) on 16 vCPUs (AMD EPYC), summing to 9.1 min.", "r²SCAN+rVV10 single point with band energies, 3 runs (8 atoms, 96 k-points): from 12 s (bands at 81 k-points) to 13 s (bands at 90 k-points) on 16 vCPUs (AMD EPYC), summing to 38 s.", "Together these used 2.6 vCPU-hours."]}}